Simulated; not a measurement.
{"formula": "Cs2Mo3O(PO4)(P2O7)2", "space_group": "P2_1/m", "property": "effective masses", "method": {"name": "r²SCAN+U without spin–orbit coupling or phonons, as the bare bands' conductivity masses, averaged over each edge's carriers at 300 K", "program": "The DFT code and BoltzTraP2 26.3.1"}, "notes": ["A carrier's mass is the harmonic mean over directions.", "The distance to the next band is the least at one k-point, among the states within 0.1 eV of the edge.", "The moments are held in their order, which a real crystal may have lost at 300 K. Another order, even of nearly the same energy, can halve or double a heavy mass.", "Values are capped at 50 mₑ. A heavier mass is only rough, and the interpolation's noise can make it far too light.", "These masses can depend strongly on the U, and with the same U two codes differed by a quarter in one of our tests. Real carriers in such a crystal may hop as small polarons, which are left out.", "The remaining notes are on the crystal's structure and ground state.", "The gap in r²SCAN+U may be too narrow, but a U on Mo or W can also open a gap in a crystal that is really a metal.", "r²SCAN+U can choose the wrong magnetic order, or give one to a crystal that really has none."], "caution": "Some of these results are doubtful; see the notes after them.", "values": {"electron_mass_mₑ": 8.6, "electron_masses_by_direction_mₑ": {"along b": 2.9, "at 5° from c": "over 50", "at 5° from the normal to the bc plane": "over 50"}, "electron_density_of_states_mass_mₑ": 7.7, "effective_density_of_conduction_states_at_300_K_per_cm3": 5.4e+20, "distance_to_the_next_conduction_band_of_its_spin_eV": 0.0, "hole_mass_mₑ": 17, "hole_masses_by_direction_mₑ": {"along b": 8.1, "at 4° from c": 24, "at 4° from the normal to the bc plane": "over 50"}, "hole_density_of_states_mass_mₑ": 6.5, "effective_density_of_valence_states_at_300_K_per_cm3": 4.1e+20, "distance_to_the_next_valence_band_of_its_spin_eV": 0.0}, "structure": {"cell": {"a": 6.503, "b": 14.585, "c": 9.788, "beta": 105.45}, "sites": [["Cs", "2a", 0, 0, 0], ["Cs", "2e", 0.0474, 0.25, 0.3643], ["Mo", "2e", 0.3745, 0.25, 0.0335], ["Mo", "4f", 0.2818, 0.6266, 0.3569], ["P", "2e", 0.8331, 0.25, 0.9466], ["P", "4f", 0.2661, 0.1017, 0.7349], ["P", "4f", 0.4917, 0.5663, 0.7101], ["O", "2e", 0.06, 0.25, 0.0429], ["O", "2e", 0.6964, 0.25, 0.051], ["O", "2e", 0.7362, 0.25, 0.605], ["O", "4f", 0.0328, 0.0957, 0.6519], ["O", "4f", 0.2096, 0.6629, 0.1465], ["O", "4f", 0.2991, 0.1492, 0.8745], ["O", "4f", 0.3176, 0.0073, 0.3005], ["O", "4f", 0.3454, 0.5023, 0.7805], ["O", "4f", 0.3485, 0.5928, 0.567], ["O", "4f", 0.3955, 0.1363, 0.6359], ["O", "4f", 0.4341, 0.1459, 0.1934]], "relaxed_in": "r²SCAN+U (U = 2.7 eV on Mo)", "starting_structure": "a calculated one from the Materials Project"}, "ground_state": {"method": "r²SCAN+U", "program": "dft", "energy_above_hull_meV_per_atom": 6, "magnetic_order": "antiferromagnetic"}, "notes_on_the_results": {"notes": ["Electrons: 2.89 mₑ along b, 280 at 5° from c and over 620 at 5° from the normal to the bc plane, with a harmonic mean of 8.56. Their density-of-states mass, with all bands and valleys, is 7.70 mₑ. At the edge's own wavevector, the next band of its spin lies 0.11 eV higher. Among the states within 0.1 eV of the edge, that vertical distance falls to zero.", "Holes: 8.09 mₑ along b, 23.7 at 4° from c and 100 at 4° from the normal to the bc plane, with a harmonic mean of 17.1. Their density-of-states mass, with all bands and valleys, is 6.49 mₑ. At the edge's own wavevector, the next band of its spin lies 0.06 eV lower. Among the states within 0.1 eV of the edge, that vertical distance falls to zero.", "The magnetic cell is twice as large as the crystal's primitive cell. That folds the bands, so the next band can be the same one, brought from another wavevector."], "on_the_method": {"known_error": "We have no test on magnets or on bands as narrow as its electrons' and holes', whose masses depend strongly on the functional and the U, and whose real carriers often hop as small polarons."}}, "run_times": {"this_property": ["r²SCAN+U single point with band energies, 8 runs (116 atoms, 24 k-points, spin-polarised): from 2.3 min (bands at 1 k-point) to 16 min (bands at 160 k-points) on 16 vCPUs (AMD EPYC), summing to 88 min.", "BoltzTraP2, band interpolation and Boltzmann transport (116 atoms, 24 bands, 181 irreducible k-points): 4 s on 4 vCPUs (AMD EPYC).", "Together these used 24 vCPU-hours."]}}